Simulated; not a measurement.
{"formula": "CuNi2Br6", "space_group": "P-1", "property": "relaxed structure and formation energy", "method": {"name": "r²SCAN+U+rVV10 (U = 2.4 eV on Ni)", "program": "dft", "known_error": "On oxides and halides with a U in our tests, it missed measured formation enthalpies by 0.03 eV per atom and volumes by 2% on average. Its competing phases and elements may have used any of our builds. Put on one zero, their energies agreed within 0.13 meV per atom in nine of ten, but about one magnetic run in fifty ended in another state."}, "notes": ["A learned potential took the relaxation's first steps, and DFT finished it. No distortion of lower symmetry was looked for, except any that an order of spins or orbitals brings, so the crystal may be unstable against one.", "The hull is built from a list of measured and predicted phases of these elements, in the same method. Most of those were relaxed by a learned potential and then loosely by DFT, which in a few left the potential's cell as it was.", "The energies of the metals with a U, and of O₂, F₂ and Cl₂, each have a shift that is fitted to measured formation enthalpies.", "A label such as Br1 counts that element's sites, in the structure's order.", "The formation energy is relative to fcc Cu, Ni's fitted energy and solid Br₂.", "Our list of phases has no other structure of this formula, so none was compared.", "r²SCAN binds monovalent Cu in halides too weakly against divalent Cu and the metal, by 0.3 to 0.5 eV for each Cu atom in our tests against measurement. So it makes the real CuCl, CuBr and CuI unstable, and halides with less Cu too stable.", "Its gap is called direct or indirect in the zone of the magnetic cell, which is 4 times as large as the crystal's primitive cell and folds its bands.", "r²SCAN+U+rVV10 can choose the wrong magnetic order, or give one to a crystal that really has none."], "caution": "Some of these results are doubtful; see the notes after them.", "values": {"formation_energy_eV_per_atom": -0.569, "energy_above_hull_meV_per_atom": 16, "band_gap_eV": 0.52, "gap_is_direct": true, "least_direct_gap_eV": 0.52, "density_g_per_cm3": 5.08, "volume_Å3_per_atom": 23.98, "magnetic_order": "antiferromagnetic", "kind_of_order_is_decided_in_this_method": false, "net_moment_μB_per_formula_unit": 0.0, "dimensions_of_bonding": 2, "is_polar": false, "nearest_neighbours_Å": {"Cu–Br": 2.42, "Ni–Br": 2.52}, "neighbours": {"Cu": "6 Br (2 at 2.42, 2 at 2.51 and 2 at 2.81 Å) [CuBr₆ octahedron, uneven bonds, angles 86 to 94°]", "Ni": "6 Br at 2.52 to 2.60 Å [NiBr₆ octahedron, angles 87 to 94°]", "Br1": "1 Cu at 2.51 Å and 2 Ni at 2.54 and 2.60 Å", "Br2": "3 Ni (2 at 2.54 and 1 at 2.59 Å)", "Br3": "2 Cu at 2.42 and 2.81 Å and 1 Ni at 2.52 Å"}, "shortest_distances_of_other_pairs_Å": {"Cu–Ni": 3.58, "Ni–Ni": 3.65, "Cu–Cu": 3.7}, "lowest_mixture_of_other_formulas": [{"formula": "NiBr2", "space_group": "R-3m", "share_of_atoms": 0.667, "formation_energy_eV_per_atom": -0.666, "structure_is_from": "the Materials Project"}, {"formula": "CuBr2", "space_group": "C2/m", "share_of_atoms": 0.333, "formation_energy_eV_per_atom": -0.422, "structure_is_from": "the Materials Project"}], "energy_above_that_mixture_meV_per_atom": 16}, "structure": {"cell": {"a": 3.696, "b": 7.167, "c": 8.705, "alpha": 73.74, "beta": 89.67, "gamma": 77.55}, "sites": [["Cu", "1a", 0, 0, 0], ["Ni", "2i", 0.3195, 0.3368, 0.6684], ["Br", "2i", 0.0603, 0.9271, 0.2996], ["Br", "2i", 0.2986, 0.4002, 0.3663], ["Br", "2i", 0.3132, 0.2717, 0.9678]], "relaxed_in": "r²SCAN+U+rVV10 (U = 2.4 eV on Ni)", "before_relaxation": {"source": "a calculated one from the Alexandria database", "space_group": "C2/m", "cell": {"a": 14.43, "b": 3.621, "c": 10.19, "beta": 113.28}, "sites": [["Cu", "2a", 0, 0, 0], ["Ni", "4i", 0.3376, 0, 0.6607], ["Br", "4i", 0.0347, 0, 0.2996], ["Br", "4i", 0.2938, 0, 0.3886], ["Br", "4i", 0.369, 0, 0.9289]]}}, "notes_on_the_results": {"notes": ["The lowest orders lie so close that the rougher and the final runs rank them differently, so the kind of order isn't decided.", "The crystal's relaxation began in space group C2/m with 9 atoms in the primitive cell, and didn't keep that symmetry.", "Through its 6 Br, Cu shares edges with 2 Cu and 4 Ni. Through its 6 Br, Ni shares edges with 2 Cu and 4 Ni.", "The strongest bonds, judged by their lengths, form layers, and the shortest contact between those is Br–Br at 3.76 Å.", "Occupations of the d shells' natural orbitals, out of 1 for each spin, with U = 2.4 eV on Ni: Ni, majority 1.00 × 5 and minority 1.00 × 2, 0.99, 0.21, 0.19.", "The crystal has moments on Cu, which has no U, and in our tests on such compounds the gap in r²SCAN+U+rVV10 was typically a third of HSE06's."]}, "run_times": {"relaxation_and_ground_state": ["The learned potential PET-OMat, first guess at the structure, which DFT may not use (9 atoms): 11 s on 4 vCPUs (AMD EPYC).", "r²SCAN+U+rVV10 single point, 3 runs (9 atoms): from 15 s (120 k-points, light settings) to 22 s (54 k-points, spin-polarised) on 4 vCPUs (Intel Xeon), summing to 58 s.", "r²SCAN+U+rVV10 single point, 27 runs (spin-polarised, light settings): from 9 s (9 atoms, 120 k-points) to 49 s (36 atoms, 36 k-points) on 16 vCPUs, summing to 9.7 min.", "r²SCAN+U+rVV10 search for the lowest filling of the orbitals (9 atoms, 16 k-points, spin-polarised, light settings): 3.0 min on 4 vCPUs (Intel Xeon).", "r²SCAN+U+rVV10 relaxation, 10 runs (spin-polarised): from 17 s (9 atoms, 200 k-points, 2 steps) to 11 min (36 atoms, 192 k-points, 4 steps) on 16 vCPUs, summing to 39 min.", "r²SCAN+U+rVV10 single point with band energies, 3 runs (36 atoms, 192 k-points, spin-polarised): from 5.5 min (bands at 45 k-points) to 7.3 min (bands at 104 k-points) on 16 vCPUs (Intel Xeon), summing to 18 min.", "Together these used 18 vCPU-hours."]}}